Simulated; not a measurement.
{"formula": "Sr2Al2SiO7", "space_group": "P2_1", "property": "Pockels effect", "method": {"name": "r²SCAN perturbation theory for χ⁽²⁾, the Raman tensors, the Born charges and the vibrations at Γ, in a clamped cell at 0 K and at low optical frequency", "program": "The DFT code for χ⁽²⁾, the Raman tensors and the refractive indices for the vibrations, the Born charges and the clamped permittivity for the crystal's structure, with our own scripts for combining those by Veithen, Gonze and Ghosez's formula", "known_error": "In our tests on ten bulk crystals with gaps over 1.5 eV in r²SCAN, a main entry was typically 16% from the measured one and 0.6 to 1.3 times it, but three or four times off against films of AlN and GaN, and other entries were rougher."}, "notes": ["r is in Voigt's notation, with x, y and z along a, b and c. Symmetry gives the entries that aren't listed, and all change sign in the inverted crystal.", "Each largest value is over all polarisations of the light and directions of the field. The field's sense, which isn't given, is the one that makes r positive, and its parts' signs follow that.", "A field E changes the refractive index n by −n³rE/2.", "The electrons' and the ions' parts are given for the six largest entries only.", "The remaining notes are on the crystal's structure and ground state.", "The gap in r²SCAN is typically 20 to 30% too narrow, by our tests."], "values": {"largest_r_pm_per_V": 0.33, "largest_n3r_pm_per_V": 1.56, "largest_n3r_over_the_permittivity_along_the_field_pm_per_V": 0.21, "of_the_largest_r": {"light_polarised": "at θ = 46° from z and φ = 102° from x", "field": "at θ = 50° from z and φ = −39° from x", "electrons_part_pm_per_V": 0.11, "ions_part_pm_per_V": 0.22, "clamped_permittivity_along_the_field": 7.47}, "of_the_largest_n3r_over_the_permittivity": {"light_polarised": "at θ = 47° from z and φ = 107° from x", "field": "at θ = 59° from z and φ = −29° from x", "refractive_index": 1.675, "r_pm_per_V": 0.33, "electrons_part_pm_per_V": 0.12, "ions_part_pm_per_V": 0.21, "clamped_permittivity_along_the_field": 7.16}, "r_pm_per_V": {"r43": -0.24, "r12": 0.22, "r41": -0.18, "r22": 0.15, "r32": 0.13, "r52": -0.09, "r61": 0.09, "r63": -0.08}, "electrons_parts_pm_per_V": {"r43": -0.06, "r12": 0.07, "r41": -0.08, "r22": 0.14, "r32": -0.06, "r52": -0.08}, "ions_parts_pm_per_V": {"r43": -0.18, "r12": 0.15, "r41": -0.1, "r22": 0.01, "r32": 0.19, "r52": -0.02}, "refractive_indices_for_light_polarised": {"at θ = 53° from z and φ = 180° from x": 1.674, "along b": 1.675, "at θ = 37° from z and φ = 0° from x": 1.676}}, "structure": {"cell": {"a": 5.268, "b": 7.836, "c": 7.846, "beta": 89.62}, "sites": [["Sr", "2a", 0.0042, 0, 0.0976], ["Sr", "2a", 0.0164, 0.6779, 0.4224], ["Al", "2a", 0.4669, 0.4763, 0.6074], ["Al", "2a", 0.499, 0.3344, 0.2466], ["Si", "2a", 0.4571, 0.1924, 0.8915], ["O", "2a", 0.2077, 0.9774, 0.388], ["O", "2a", 0.2392, 0.6932, 0.1045], ["O", "2a", 0.3141, 0.6655, 0.6788], ["O", "2a", 0.3186, 0.42, 0.4139], ["O", "2a", 0.3196, 0.2529, 0.0718], ["O", "2a", 0.3274, 0.0066, 0.8467], ["O", "2a", 0.3386, 0.3222, 0.7499]], "relaxed_in": "r²SCAN", "starting_structure": "a calculated one from the Materials Project"}, "ground_state": {"method": "r²SCAN", "program": "dft", "energy_above_hull_meV_per_atom": 0, "magnetic_order": "none"}, "notes_on_the_results": {"notes": ["The electrons' response keeps r²SCAN's own gap, which is about 5.0 eV on its k-mesh, though a mesh can miss the band edges. The cell is clamped, as above its acoustic resonances, so the part that a piezoelectric strain adds is left out.", "The product n³r is largest for about the same light and field as r.", "The structure was relaxed with older ones. The vibrations and the Born charges have the older ones too."]}, "run_times": {"this_property": ["r²SCAN DFPT Γ-point phonons, permittivity and Born charges with their ground state (24 atoms, 24 k-points, further k-points of its own for the field's response): 76 s on 16 vCPUs (AMD EPYC).", "r²SCAN DFPT Raman tensors and χ⁽²⁾ with their ground state (24 atoms, 12 k-points, further k-points of its own for the field's response): 4.2 min on 16 vCPUs (Intel Xeon).", "Together these used 87 vCPU-minutes."]}}